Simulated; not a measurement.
{"formula": "Sr3Al2P4", "space_group": "C2/c", "property": "point defect", "of": {"defect": "Al vacancy"}, "method": {"name": "r²SCAN supercell at one k-point, searched from several starting structures in PBEsol, corrected for its size, and set against HSE06's band edges", "program": "VASP 6.6.1, with our DFT code for the band edges and the permittivity, and pydefect 0.10.1 for the correction", "known_error": "This sort of defect wasn't checked systematically, but donors' levels deeper than 0.1 eV were 0.4 eV from measured ones on average, and anion vacancies' 0.6 eV; formation energies were 0.5 eV off for Schottky and Frenkel pairs, nearly all in halides, and a like calculation of neutral oxygen vacancies was 0.8 eV off."}, "notes": ["Charges from +3 to −3 were calculated, in a supercell of 54 atoms whose images lie 10.2 Å apart. There, at one mean-value k-point, away from Γ, VASP relaxed 50 defect structures with PBEsol, and then, with r²SCAN, the best at each charge that the defect held. A relaxation stops, often at its first step in the second functional, once it is predicted to gain under 4 meV more in the first or 8 meV in the second, and that gain is counted. One that runs out of steps may have up to 50 meV left. The size correction (after Kumagai and Oba) uses a static permittivity of 13.3 to 17.2 by axis.", "At a charge of −1 or above, the vacancy's holes can bond the anions around it in many ways. So further starting structures brought those anions together, or moved one towards the empty site. The most promising new structures, if any, were also relaxed in r²SCAN, and count where it finds them clearly lower. A still lower one isn't ruled out.", "The remaining notes are on the crystal's structure and ground state.", "The gap in r²SCAN is typically 20 to 30% too narrow, by our tests."], "caution": "Some of these results are doubtful; see the notes after them.", "values": {"host_band_gap_eV": 1.98, "stable_charges": [3, 1, -3], "further_charges_may_be_stable": true, "transition_levels": [{"charges": "+3/+1", "above_valence_band_eV": 0.42, "below_conduction_band_eV": 1.55}, {"charges": "+1/-3", "above_valence_band_eV": 0.92, "below_conduction_band_eV": 1.06}], "formation_energy_with_fermi_level_at_valence_band_top_eV": {"+3": 0.71, "+2": 1.32, "+1": 1.56, "0": 2.79, "-1": 3.5, "-3": 5.22}, "formation_energy_with_fermi_level_in_mid_gap_eV": 2.26, "growth_for_these_energies": {"favours_the_defect": "most", "chemical_potentials_from_elements_at_0_K_eV": {"Al": -1.34}, "in_equilibrium_with": ["solid Sr₃P₄ from the Materials Project"]}, "opposite_growth": {"chemical_potentials_from_elements_at_0_K_eV": {"Al": 0.0}, "in_equilibrium_with": ["elemental Al"], "adds_to_formation_energy_eV": 1.34}}, "structure": {"cell": {"a": 13.199, "b": 10.184, "c": 6.682, "beta": 91.21}, "sites": [["Sr", "4e", 0, 0.0983, 0.25], ["Sr", "8f", 0.1226, 0.3692, 0.5427], ["Al", "8f", 0.2051, 0.1231, 0.9197], ["P", "8f", 0.1186, 0.3225, 0.0237], ["P", "8f", 0.1608, 0.0789, 0.5789]], "relaxed_in": "r²SCAN", "starting_structure": "a calculated one from the Materials Project"}, "ground_state": {"method": "r²SCAN", "program": "our DFT code", "energy_above_hull_meV_per_atom": 0, "magnetic_order": "none"}, "notes_on_the_results": {"notes": ["Aligned by the mean electrostatic potential, HSE06's valence-band top lies 0.28 eV below r²SCAN's, and its conduction-band bottom 0.07 eV above r²SCAN's, whose gap is 1.62 eV with the supercell's settings. Unless it is said below, a deep level stays put while those edges move, so its depth changes by that edge's shift.", "The level (+3/+1) takes more than one electron at once (negative U), and there the charge +2 lies 0.19 eV higher. The level (+1/−3) takes more than one electron at once (negative U), and there the charge 0 lies 0.32 eV higher, −1 lies 0.11 eV higher and −2 lies 0.03 eV higher with its hole self-trapped (and its self-interaction taken out).", "At a charge of −3, its 4 nearest P (at first 2.38 to 2.44 Å away) move by up to 0.4 Å outwards. At a charge of +1, one P atom nearby moves 1.7 Å towards the site, and then has 2 P at 2.24 Å. At a charge of +3, one P atom nearby moves 2.4 Å, into the empty site, and then has 3 P at 2.23 to 2.26 Å.", "At a charge of −1 it or the atoms near it can rearrange, but the best such structure that was found misses being stable by 0.11 eV where it comes nearest: one P atom nearby moves 1.0 Å towards the site, and then has 1 P at 2.32 Å and 1 Al at 2.42 Å.", "The following capture's numbers are only for information, and aren't settled, since one of its two states is never stable. At a charge of −2 the defect can capture an electron from the conduction-band bottom, which frees 1.09 eV. The atoms then move, by 6.5 amu^½ Å in mass-weighted distance, and give 0.48 eV to phonons, so the emission peaks at 0.61 eV. Of that relaxation, 0.17 eV is the correction for the cell's size, mostly for the ions' polarisation beyond it. The motion and its forces are only those within the cell. By the forces that set off that motion, the phonons' mean energy is 26 meV, and so the Huang–Rhys factor is 18. That makes the band 0.26 eV wide at half its height in the cold, and 0.39 eV at 300 K. The two states' parabolas cross 0.20 eV up, which is the classical barrier to capture without light. Any error in HSE06's gap passes into these energies. This capture is at the level (−2/−3), 0.89 eV above the valence-band top and 1.09 eV below the conduction-band bottom. That isn't among the levels above, since the state at a charge of −2 misses being stable by 0.03 eV where it comes nearest. In that state the hole traps itself. 49% of its orbital is on one P, with 23% in all on two more P nearby. The first P's bond to Al, of 2.31 Å, lengthens by 0.02 Å, and its 5 bonds to Sr, of 2.95 to 3.39 Å, lengthen by between 0.01 and 0.67 Å. The P moves 0.19 Å relative to those neighbours.", "With the Fermi level at the valence-band top, the formation energy is 4.34 eV at a charge of −2. By these runs that charge is never stable.", "With the Fermi level less than 0.24 eV below the conduction-band bottom its energy is below zero, so it would form until it had pushed the Fermi level back.", "At a charge of +3 it has in effect become P on Al's site beside a vacancy of P. No barrier to that change was calculated, so a plain vacancy may persist, with other levels. Only the nearest neighbours are listed, so longer bonds may be left out.", "The remaining notes are on the crystal's structure and ground state.", "Learned potentials relaxed some other structures of this formula and put them higher, and DFT didn't calculate them, so one may still be lower."]}, "run_times": {"this_property": ["Our DFT code, r²SCAN single point (18 atoms, 24 k-points): 9 s on 4 vCPUs (AMD EPYC).", "Our DFT code, HSE06 single point (18 atoms, 36 k-points): 84 s on 32 vCPUs (AMD EPYC).", "Our DFT code, r²SCAN single point with band energies (18 atoms, 50 k-points, bands at 4 k-points): 13 s on 4 vCPUs (AMD EPYC).", "Our DFT code, r²SCAN DFPT Γ-point phonons, permittivity and Born charges with their ground state (18 atoms, 32 k-points, further k-points of its own for the field's response): 81 s on 16 vCPUs (AMD EPYC).", "pydefect, finite-size charge corrections, 64 runs: 2 to 6 s each on 4 vCPUs, summing to 2.8 min.", "Its runs, timed or not, include those on the perfect crystal, and any on an element, but not those behind its hull of competing phases."]}}